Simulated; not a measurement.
{"formula": "K2Cu2UTe4", "space_group": "C2/m", "property": "Bader charges", "method": {"name": "r²SCAN+rVV10, with Bader's analysis of the density", "program": "our DFT code", "known_error": "In our tests on over 100 crystals, our DFT code's and VASP's mean charges of an element differed by 0.01 e in the median, and by about 0.3 e at most, in perchlorates, where our DFT code's match a calculation with all the electrons."}, "notes": ["Sites are numbered by element in the order of the structure's list, and are given only where an element's atoms differ by 0.05 e or more.", "A Bader charge is not an oxidation state: in a salt it's usually smaller, and in an alloy it also counts how the atoms share the space.", "Our own script averages the atoms' charges, and gives any maximum of the density on a bond between two like atoms of a non-metal or metalloid to those atoms.", "Electrons between the atoms, as in an electride, count as an atom's unless the density has a maximum there.", "The values leave out spin–orbit coupling.", "The remaining notes are on the crystal's structure and ground state.", "A partly filled 5f shell has several states in r²SCAN, and a calculation can end in one that is up to 0.1 eV per atom above the lowest, with another gap and another ranking of the magnetic orders. In our tests, r²SCAN's volumes for metals with moments on uranium ran from 4% too small to 7% too large.", "DFT can miss strong correlation in the 5f bands of uranium, so the real states at the Fermi level may be quite different.", "The ground state's band edges weren't searched for again with spin–orbit coupling, so its gap with that may be too wide. The ground state's two gaps alone don't show whether spin–orbit coupling has inverted the bands.", "r²SCAN+rVV10 can give a metal moments that are too large, or that the real one lacks, and can choose the wrong order."], "caution": "The crystal's structure or ground state is in some doubt; see the notes after the results.", "values": {"mean_charges_e": {"K": 0.79, "Cu": 0.21, "U": 1.73, "Te": -0.93}, "charges_of_unlike_sites_e": {"Te1": -0.85, "Te2": -1.01}, "mean_basin_volumes_Å3": {"K": 22.1, "Cu": 15.9, "U": 22.3, "Te": 42.3}}, "structure": {"cell": {"a": 15.728, "b": 4.329, "c": 8.35, "beta": 109.8}, "sites": [["K", "4i", 0.1343, 0, 0.5596], ["Cu", "4i", 0.317, 0, 0.0073], ["U", "2a", 0, 0, 0], ["Te", "4i", 0.2037, 0, 0.1848], ["Te", "4i", 0.4774, 0, 0.2429]], "relaxed_in": "r²SCAN+rVV10", "starting_structure": "a calculated one from the Alexandria database"}, "ground_state": {"method": "r²SCAN+rVV10", "program": "our DFT code", "energy_above_hull_meV_per_atom": 0, "magnetic_order": "antiferromagnetic"}, "notes_on_the_results": {"notes": ["The remaining notes are on the crystal's structure and ground state.", "The ground state's moments on uranium are the spins alone, without the orbital moments that spin–orbit coupling brings. The real moments on uranium, and their order, may be quite different, and in many such metals they vanish."]}, "run_times": {"this_property": ["Our DFT code, r²SCAN+rVV10 single point with Bader charges (18 atoms, 240 k-points, spin-polarised): 2.2 min on 16 vCPUs (AMD EPYC)."]}}